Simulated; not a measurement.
{"formula": "Na2MgHfS4", "space_group": "P2/m", "property": "Bader charges", "method": {"name": "r²SCAN, with Bader's analysis of the density", "program": "our DFT code", "known_error": "In our tests on over 100 crystals, our DFT code's and VASP's mean charges of an element differed by 0.01 e in the median, and by about 0.3 e at most, in perchlorates, where our DFT code's match a calculation with all the electrons."}, "notes": ["Sites are numbered by element in the order of the structure's list, and are given only where an element's atoms differ by 0.05 e or more.", "A Bader charge is not an oxidation state: in a salt it's usually smaller, and in an alloy it also counts how the atoms share the space.", "Our own script averages the atoms' charges, and gives any maximum of the density on a bond between two like atoms of a non-metal or metalloid to those atoms.", "The values leave out spin–orbit coupling.", "The remaining notes are on the crystal's structure and ground state.", "The gap in r²SCAN is typically 20 to 30% too narrow, by our tests."], "values": {"mean_charges_e": {"Na": 0.86, "Mg": 1.71, "Hf": 2.29, "S": -1.43}, "charges_of_unlike_sites_e": {"S1": -1.48, "S2": -1.39}, "mean_basin_volumes_Å3": {"Na": 9.0, "Mg": 5.7, "Hf": 12.2, "S": 30.9}}, "structure": {"cell": {"a": 6.492, "b": 3.747, "c": 6.9, "beta": 108.17}, "sites": [["Na", "1a", 0, 0, 0], ["Na", "1e", 0.5, 0.5, 0], ["Mg", "1f", 0, 0.5, 0.5], ["Hf", "1g", 0.5, 0, 0.5], ["S", "2m", 0.2456, 0, 0.7138], ["S", "2n", 0.2679, 0.5, 0.2811]], "relaxed_in": "r²SCAN", "starting_structure": "a calculated one from the Alexandria database"}, "ground_state": {"method": "r²SCAN", "program": "our DFT code", "energy_above_hull_meV_per_atom": 10, "magnetic_order": "none"}, "run_times": {"this_property": ["Our DFT code, r²SCAN single point with Bader charges (8 atoms, 240 k-points): 10 s on 4 vCPUs (AMD EPYC)."]}}